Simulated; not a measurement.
{"formula": "V2P", "space_group": "Pnma", "property": "surface energy and work function", "of": {"face": "(1 0 0)", "termination": "half a plane of P, with V at 0.68 Å beneath it as cut"}, "method": {"name": "r²SCAN on a slab", "program": "dft", "known_error": "In our r²SCAN tests, work functions were 0.2 eV too low on average and up to 0.7 (37 faces of 16 crystals), and five elements' mean surface energies within 21% of measurement; compounds' are untested."}, "notes": ["The surface stress is rough: in our test on one face of a metal, it went from 0.8 to 1.9 N/m with the mesh and the thickness.", "The cut leaves half of one plane on each side, and a face that ends in a whole plane can have very different values.", "The cut breaks 36.6 V–P (2.32 to 2.66 Å) and 32.6 V–V (2.67 to 3.30 Å) bonds per nm², for the two new faces together.", "The slab is bare and stoichiometric. A learned potential (PET-OMat) chose its cut and starting positions, from which r²SCAN relaxed it. A reconstruction may have been missed, and no other thickness was tried."], "caution": "The crystal's structure or ground state is in some doubt; see the notes after the results.", "structure": {"cell": {"a": 6.128, "b": 3.264, "c": 7.526}, "sites": [["V", "4c", 0.0425, 0.25, 0.168], ["V", "4c", 0.1393, 0.25, 0.5584], ["P", "4c", 0.251, 0.25, 0.8581]], "relaxed_in": "r²SCAN", "starting_structure": "a calculated one from the Materials Project", "slab": {"atoms": 48, "thickness_A": 12.3, "surface_cell": {"a": 6.53, "b": 7.53, "gamma": 90.0}}}, "values": {"surface_energy_J_per_m2": 2.31, "work_function_eV": 4.5, "tensile_surface_stress_averaged_over_directions_N_per_m": 3.5, "outer_atoms_move_out_from_slab_middle_A": {"P": {"least": -0.17, "greatest": -0.02}}}, "ground_state": {"method": "r²SCAN", "program": "dft", "energy_above_hull_meV_per_atom": 0, "magnetic_order": "none"}, "notes_on_the_results": {"notes": ["Another cut of this face gives 2.61 J/m², as the mean of its two sides.", "The remaining notes are on the crystal's structure and ground state.", "Learned potentials relaxed some other structures of this formula and put them higher, and DFT didn't calculate them, so one may still be lower."]}, "run_times": {"this_property": ["The learned potential PET-OMat, first guess at the structure, which DFT may not use (12 atoms): 8 s on 4 vCPUs (AMD EPYC).", "The learned potential PET-OMat, screening and relaxations of candidate slabs, 3 runs (at most 112 atoms): from 44 s (1 face) to 3.1 min (14 faces) on 16 vCPUs, summing to 4.7 min.", "r²SCAN relaxation in a fixed cell, 4 runs (cell with vacuum): from 43 s (24 atoms, 60 k-points, 5 steps) to 88 s (48 atoms, 30 k-points, 6 steps) on 16 vCPUs (AMD EPYC), summing to 4.1 min.", "r²SCAN single point, 8 runs: from 16 s (12 atoms, 1,377 k-points) to 90 s (48 atoms, 72 k-points, cell with vacuum) on 16 vCPUs (AMD EPYC), summing to 6.0 min.", "Together these used 3.9 vCPU-hours.", "These runs were for 4 cuts of its faces together."]}}